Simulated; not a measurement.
{"formula": "MgPtF6", "space_group": "R-3", "property": "spin–orbit splittings at the band edges", "method": {"name": "r²SCAN with spin–orbit coupling", "program": "dft", "known_error": "In our tests on 11 semiconductors with no atom heavier than tellurium, r²SCAN's split-off energies were typically 5% under the measured ones (in Carrier and Wei, arXiv:cond-mat/0403409), while its gaps are usually too narrow, and its spin splittings have had only one test against measurement (Sakano et al., arXiv:1205.3005)."}, "notes": ["The bands, and so the gap, were made self-consistent with spin–orbit coupling, with no atom moved.", "The crystal has an inversion, which with time reversal keeps every level twofold, so no band's spins are split.", "Coordinates of k are in the reciprocal axes of the conventional cell.", "The remaining notes are on the crystal's structure and ground state.", "In our tests on compounds of Rh, Ir, Pd, Pt or Au with oxygen or a halogen, the gap in r²SCAN was typically 30 to 50% narrower than HSE06's, which may itself be too wide.", "With spin–orbit coupling a gap in r²SCAN is usually too narrow, so it needn't be nearer the real one than the gap without."], "caution": "Some of these results are doubtful; see the notes after them.", "structure": {"cell": {"a": 4.985, "c": 13.666}, "sites": [["Mg", "3a", 0, 0, 0], ["Pt", "3b", 0, 0, 0.5], ["F", "18f", 0.0056, 0.3627, 0.2494]], "relaxed_in": "r²SCAN", "starting_structure": "a calculated one, made by putting other elements into a structure from the Materials Project or the Crystallography Open Database and relaxing it with the learned potential PET-OMat"}, "values": {"r²SCAN_gap_without_the_coupling_eV": 3.03, "r²SCAN_gap_with_the_coupling_eV": 2.89, "valence_top_at": "near k = (0.17, 0.07, 1.45)", "conduction_bottom_at": "zone-boundary point k = (0, 0.5, 1)", "valence_spin_splitting_meV": 0, "valence_spin_splitting_coefficient_α_eV_Å": 0, "conduction_spin_splitting_meV": 0, "conduction_spin_splitting_coefficient_α_eV_Å": 0}, "ground_state": {"method": "r²SCAN", "program": "dft", "energy_above_hull_meV_per_atom": 0, "magnetic_order": "none"}, "notes_on_the_results": {"notes": ["Without the coupling, the valence edge at the zone-boundary point k = (0, 0.5, 1) has three levels within 492 meV. With it, the second pair of levels there lies 599 meV lower than the first, and the third 932 meV lower. The closest fit to one threefold level has a split-off energy of 676 meV, with the reverse of the coupling's sign in p orbitals. That doesn't count as a value, since levels so far apart may be unrelated, and fit by chance.", "Without the coupling, the conduction edge isn't a threefold level that lies clear of the other bands, so it gets no split-off energy."]}, "run_times": {"this_property": ["r²SCAN+SOC single point with band energies (8 atoms, 98 k-points, with a search for the band edges over many further k-points): 8 s on 16 vCPUs (AMD EPYC)."]}}